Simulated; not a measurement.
{"material": "amorphous SiO₂/largely crystalline HfO₂ with an oxide layer of 75% Ho and 25% Ge", "family": "dipole layers between amorphous silica and largely crystalline hafnia", "design": {"dopant": "Ho", "codopant": "Ge", "share": 25}, "added_cations_1e14_per_cm2": {"Ge": 1.81, "Ho": 5.44}, "method": "Learned potentials made this structure. NEP89 quenched the two films, and PET-MAD relaxed them, and then, with every mass set to 25 u, melted the middle of the stack at 5000 K, held it at 3200 K for 4.5 ps, cooled it to 1400 K in 9 ps and then to 100 K, and relaxed it. r²SCAN in our DFT code at 500 eV (PAW, Γ point, dipole correction) then relaxed it for up to 12 steps, towards 0.12 eV/Å. Atoms tagged 0 stayed where the potentials put them, and those tagged 2 moved as one body. The undoped stacks' and crystalline oxides' values were calculated beforehand in our DFT code, with the same PAW files. A threshold shift is the vacuum step of a blank, which is the same stack with a layer of HfO₂, less this stack's. The learned potential is poor for open 4f shells, so it melted Y in place of Ho, and only the DFT relaxation tells the two apart. There Ho is trivalent, with its 4f electrons held in the core, so their levels are left out of the gap.", "check_against_measurements": "This method missed its check: for six elements, differences between mean shifts were 0.32 V off, where 0.25 was allowed and predicting no change gives 0.44. That supports a large change's direction, and not its size. The other quantities are unchecked. No measured shift was compared for Ge. No measured shift was compared for Ho.", "limits": "There is no silicon channel, gate metal or fixed charge, and the layer was put at the interface by hand. The potentials have no explicit long-range electrostatics. PET-MAD's energies favour large dipoles more than r²SCAN's do, so it probably exaggerates differences between layers. The slab's free faces can set its gap. The melt's height is fixed by an assumed volume for each oxide, which the added thickness mostly repeats.", "note": "This is one small glass. Its step scatters from glass to glass by 0.6 to 1.2 V, depending on the layer, so only the mean of many is a prediction. A state's shares are as our DFT code divides it among the atoms, and another division would give other shares.", "caution": "Some of these results are doubtful; see the notes after them.", "zero_of_the_shifts": "The blank only adds HfO₂ to HfO₂, which should shift nothing, yet its vacuum step lies 0.26 ± 0.05 V from that of the stack with no layer, for an unknown cause. So the zero of these shifts is unsure by about that much, and those from the blank were mostly more negative than the measured ones.", "threshold_shift_of_all_cells_V": {"mean": -0.332, "standard_error": 0.077, "cells": 127, "mean_from_the_stack_with_no_layer": -0.067}, "r2SCAN": {"vacuum_step_hafnia_less_silica_eV": -1.111, "slab_gap_eV": 4.183, "highest_filled_state_shares": {"O": 0.95, "Si": 0.01, "Hf": 0.01, "Ho": 0.03, "Ge": 0.0}, "lowest_empty_state_shares": {"O": 0.4, "Si": 0.0, "Hf": 0.6, "Ho": 0.0, "Ge": 0.0}, "threshold_shift_V": -0.304, "largest_force_left_eV_per_angstrom": 0.102, "dopants": {"Ge": {"effective_coordination_number": 4.47, "oxygen_bond_angstrom": 1.788, "share_of_its_oxygens_on_Si": 0.22, "share_of_its_oxygens_on_Hf": 0.67}, "Ho": {"effective_coordination_number": 5.01, "oxygen_bond_angstrom": 2.231, "share_of_its_oxygens_on_Si": 0.33, "share_of_its_oxygens_on_Hf": 0.67}}, "Si_O_Si_bridges": 40, "oxygens_on_one_Si": 15, "O_O_bonds": 0}, "structure_from_the_learned_potentials": {"cell_angstrom": [10.5, 10.5, 29.0], "elements": "O O O O O Si Si O Si Si Si O Si Si O O O Si O Si Si O O Si Si Si O O O O O Si O O O O O O O O Si O O O Si O O O O O O O O Si O O O Si Si O Si Si Si O Si O Si O O O O O Hf O O O Hf O Hf O O O O O O O Hf O O O Hf Hf O O O O Hf O O O O O O Hf Hf O Hf O Hf O O Hf O O Hf Hf O O Hf O Hf O Hf O Hf O Hf O O Hf O Hf O O Hf O O O O O O O Hf Hf Ho O O O O O Ho Ho O Ge Ho Ge O O O Ho O Ho O O O", "tags": "101011000000111100101101001100010011001110100001010111001011010010110110211222221212112212212221212111111112222111222112211211122212121221211211111111111111111111111", "positions_angstrom": [[9.277, 7.433, 9.64], [6.463, 9.793, 5.135], [8.421, 6.567, 11.923], [7.145, 3.904, 5.516], [4.025, 4.849, 12.422], [9.34, 0.805, 8.891], [5.062, 9.721, 5.973], [4.737, 3.018, 6.059], [2.286, 0.317, 6.053], [1.471, 7.931, 7.322], [6.609, 5.971, 8.408], [3.157, 4.156, 7.789], [0.787, 4.613, 13.515], [8.531, 6.216, 10.398], [1.203, 8.146, 8.905], [1.338, 4.265, 12.009], [5.326, 6.929, 8.034], [5.747, 4.28, 6.251], [2.891, 1.354, 12.808], [3.699, 2.698, 7.249], [10.478, 8.492, 9.927], [3.059, 3.178, 10.278], [3.79, 0.089, 5.417], [2.848, 4.52, 11.458], [8.681, 3.822, 6.084], [6.807, 9.943, 8.402], [9.923, 10.012, 9.666], [5.102, 10.338, 12.414], [4.597, 8.189, 5.863], [6.177, 4.528, 7.802], [0.676, 4.201, 8.428], [4.173, 1.823, 10.03], [8.748, 3.639, 7.704], [8.982, 10.395, 5.196], [3.052, 0.506, 15.386], [6.962, 6.033, 9.953], [1.889, 9.407, 6.764], [8.011, 6.479, 7.688], [9.787, 2.204, 9.624], [7.729, 0.798, 8.703], [2.181, 4.34, 9.031], [4.516, 2.015, 8.468], [5.609, 1.739, 10.779], [9.978, 0.842, 7.412], [9.97, 1.032, 5.796], [5.452, 10.163, 7.512], [8.366, 7.775, 5.373], [1.36, 3.44, 14.436], [2.732, 6.909, 7.069], [0.412, 8.266, 11.44], [0.962, 0.732, 5.189], [1.925, 8.096, 15.221], [3.386, 0.47, 10.454], [3.466, 0.043, 12.067], [9.45, 2.54, 5.437], [2.49, 1.681, 6.926], [7.625, 0.481, 12.213], [7.912, 9.303, 5.714], [6.313, 0.305, 11.331], [6.371, 9.724, 10.0], [9.066, 6.73, 6.428], [1.97, 6.446, 15.365], [4.341, 6.862, 6.724], [4.889, 5.607, 5.819], [6.659, 2.903, 15.998], [9.337, 5.275, 5.746], [9.704, 3.697, 8.999], [7.283, 6.546, 14.366], [0.046, 7.358, 6.758], [2.505, 5.475, 10.112], [9.242, 4.78, 10.088], [7.828, 9.237, 7.348], [9.584, 9.383, 22.325], [9.726, 7.83, 14.128], [6.535, 0.592, 18.253], [0.197, 0.633, 22.046], [6.916, 7.632, 23.416], [5.764, 2.383, 23.855], [4.325, 2.381, 22.336], [2.956, 9.374, 23.798], [1.488, 9.533, 20.247], [0.512, 5.883, 23.861], [1.431, 6.114, 13.817], [5.765, 5.886, 23.855], [9.292, 5.921, 20.137], [9.311, 2.321, 20.113], [6.917, 4.134, 23.421], [2.955, 5.878, 23.809], [0.911, 8.051, 18.34], [0.198, 4.131, 22.049], [9.582, 2.383, 22.328], [2.518, 7.646, 19.807], [2.919, 0.631, 21.85], [5.445, 4.131, 22.039], [2.956, 2.373, 23.814], [9.374, 0.23, 18.323], [9.583, 5.883, 22.324], [6.87, 9.401, 20.097], [0.513, 2.38, 23.865], [6.779, 5.626, 19.469], [9.621, 4.2, 18.123], [1.562, 5.758, 19.411], [9.683, 4.869, 13.652], [5.338, 2.31, 18.445], [10.419, 6.07, 18.166], [6.364, 7.791, 18.336], [1.016, 8.535, 13.28], [5.446, 7.629, 22.03], [4.328, 5.879, 22.335], [2.922, 7.619, 21.849], [8.204, 2.387, 23.793], [7.877, 7.525, 19.708], [6.784, 2.474, 19.913], [3.724, 7.733, 18.215], [1.665, 7.628, 23.434], [1.663, 4.128, 23.441], [8.172, 4.133, 21.836], [7.312, 9.56, 14.978], [5.145, 6.073, 18.247], [8.172, 0.637, 21.836], [6.913, 0.634, 23.419], [4.258, 4.168, 18.315], [2.608, 0.777, 19.745], [8.204, 9.384, 23.786], [2.844, 4.166, 19.76], [9.378, 9.125, 20.172], [7.928, 0.665, 19.748], [2.92, 4.121, 21.857], [0.514, 9.381, 23.862], [4.329, 9.379, 22.327], [3.972, 5.988, 20.21], [1.665, 0.629, 23.437], [1.668, 2.585, 19.211], [0.2, 7.634, 22.04], [8.134, 4.035, 19.567], [5.765, 9.383, 23.848], [8.204, 5.887, 23.788], [7.49, 1.659, 15.381], [8.174, 7.631, 21.833], [10.495, 1.403, 15.675], [8.844, 7.338, 17.88], [5.443, 0.633, 22.034], [1.613, 1.422, 14.41], [5.346, 9.494, 18.671], [5.495, 0.316, 15.085], [7.041, 3.393, 17.544], [2.776, 9.183, 12.523], [3.971, 0.62, 18.314], [4.006, 9.356, 20.226], [4.03, 2.375, 20.219], [8.772, 0.377, 14.181], [7.252, 7.808, 16.196], [0.894, 5.915, 16.451], [8.824, 6.439, 13.589], [5.217, 5.502, 14.338], [0.166, 9.571, 18.966], [6.4, 3.906, 14.809], [5.049, 9.318, 16.563], [0.455, 10.412, 13.574], [2.782, 9.402, 16.736], [5.816, 6.145, 16.454], [10.473, 2.081, 17.712], [1.379, 0.189, 18.072], [5.212, 2.156, 16.375], [3.43, 5.884, 15.516]]}, "structure_after_r2SCAN": {"cell_angstrom": [10.5, 10.5, 29.0], "elements": "O O O O O Si Si O Si Si Si O Si Si O O O Si O Si Si O O Si Si Si O O O O O Si O O O O O O O O Si O O O Si O O O O O O O O Si O O O Si Si O Si Si Si O Si O Si O O O O O Hf O O O Hf O Hf O O O O O O O Hf O O O Hf Hf O O O O Hf O O O O O O Hf Hf O Hf O Hf O O Hf O O Hf Hf O O Hf O Hf O Hf O Hf O Hf O O Hf O Hf O O Hf O O O O O O O Hf Hf Ho O O O O O Ho Ho O Ge Ho Ge O O O Ho O Ho O O O", "tags": "101011000000111100101101001100010011001110100001010111001011010010110110211222221212112212212221212111111112222111222112211211122212121221211211111111111111111111111", "positions_angstrom": [[9.225, 7.467, 9.602], [6.463, 9.793, 5.135], [8.383, 6.644, 11.895], [7.145, 3.904, 5.516], [3.897, 4.698, 12.436], [9.348, 0.808, 8.9], [5.062, 9.721, 5.973], [4.737, 3.018, 6.059], [2.286, 0.317, 6.053], [1.471, 7.931, 7.322], [6.609, 5.971, 8.408], [3.157, 4.156, 7.789], [0.642, 4.451, 13.41], [8.518, 6.238, 10.384], [1.194, 8.147, 8.899], [1.214, 4.098, 11.913], [5.326, 6.929, 8.034], [5.747, 4.28, 6.251], [2.721, 1.25, 12.711], [3.699, 2.698, 7.249], [10.457, 8.479, 9.905], [2.999, 3.102, 10.238], [3.79, 0.089, 5.417], [2.741, 4.399, 11.444], [8.681, 3.822, 6.084], [6.807, 9.943, 8.402], [9.945, 10.023, 9.683], [5.002, 10.272, 12.386], [4.597, 8.189, 5.863], [6.177, 4.528, 7.802], [0.676, 4.201, 8.428], [4.134, 1.76, 10.008], [8.748, 3.639, 7.704], [8.982, 10.395, 5.196], [2.879, 0.254, 15.24], [6.952, 6.017, 9.95], [1.889, 9.407, 6.764], [8.011, 6.479, 7.688], [9.783, 2.214, 9.624], [7.733, 0.784, 8.729], [2.176, 4.309, 9.025], [4.516, 2.015, 8.468], [5.554, 1.674, 10.787], [9.978, 0.842, 7.412], [9.97, 1.032, 5.796], [5.452, 10.163, 7.512], [8.366, 7.775, 5.373], [1.158, 3.256, 14.33], [2.732, 6.909, 7.069], [0.391, 8.154, 11.398], [0.962, 0.732, 5.189], [1.856, 7.852, 15.147], [3.354, 0.389, 10.386], [3.363, -0.042, 12.004], [9.45, 2.54, 5.437], [2.49, 1.681, 6.926], [7.552, 0.336, 12.191], [7.912, 9.303, 5.714], [6.236, 0.224, 11.316], [6.325, 9.682, 9.971], [9.066, 6.73, 6.428], [1.853, 6.203, 15.279], [4.341, 6.862, 6.724], [4.889, 5.607, 5.819], [6.466, 2.602, 15.844], [9.337, 5.275, 5.746], [9.701, 3.709, 9.002], [7.197, 6.313, 14.331], [0.046, 7.358, 6.758], [2.474, 5.42, 10.138], [9.247, 4.81, 10.079], [7.828, 9.237, 7.348], [9.33, 9.062, 22.17], [9.647, 7.741, 14.095], [6.319, 0.277, 18.11], [-0.058, 0.313, 21.891], [6.661, 7.312, 23.261], [5.51, 2.062, 23.7], [4.07, 2.061, 22.181], [2.702, 9.054, 23.643], [1.248, 9.226, 20.127], [0.258, 5.563, 23.706], [1.34, 5.925, 13.713], [5.51, 5.566, 23.7], [9.057, 5.606, 19.978], [9.084, 2.005, 19.936], [6.662, 3.813, 23.266], [2.7, 5.557, 23.654], [0.659, 7.725, 18.234], [-0.057, 3.811, 21.894], [9.327, 2.063, 22.173], [2.281, 7.328, 19.646], [2.665, 0.311, 21.695], [5.19, 3.811, 21.884], [2.701, 2.053, 23.659], [9.159, -0.08, 18.177], [9.328, 5.563, 22.169], [6.636, 9.093, 19.962], [0.258, 2.06, 23.71], [6.541, 5.301, 19.308], [9.403, 3.888, 17.964], [1.333, 5.427, 19.243], [9.554, 4.769, 13.524], [5.119, 1.999, 18.286], [10.195, 5.758, 18.001], [6.118, 7.472, 18.23], [0.964, 8.394, 13.238], [5.192, 7.309, 21.875], [4.073, 5.559, 22.18], [2.668, 7.299, 21.695], [7.949, 2.066, 23.638], [7.647, 7.197, 19.563], [6.555, 2.165, 19.754], [3.493, 7.447, 18.059], [1.41, 7.308, 23.28], [1.408, 3.808, 23.286], [7.918, 3.812, 21.681], [7.111, 9.264, 14.814], [4.902, 5.766, 18.083], [7.918, 0.317, 21.681], [6.659, 0.313, 23.264], [4.041, 3.847, 18.16], [2.388, 0.455, 19.601], [7.949, 9.063, 23.631], [2.622, 3.85, 19.601], [9.136, 8.818, 20.023], [7.702, 0.349, 19.596], [2.665, 3.8, 21.702], [0.259, 9.06, 23.707], [4.075, 9.059, 22.172], [3.733, 5.676, 20.045], [1.41, 0.309, 23.282], [1.449, 2.273, 19.053], [-0.054, 7.313, 21.886], [7.899, 3.727, 19.397], [5.51, 9.062, 23.694], [7.95, 5.566, 23.633], [7.3, 1.363, 15.223], [7.92, 7.31, 21.679], [10.337, 1.17, 15.601], [8.604, 7.031, 17.729], [5.188, 0.313, 21.879], [1.44, 1.241, 14.333], [5.131, 9.184, 18.553], [5.343, 0.023, 14.932], [6.836, 3.081, 17.394], [2.721, 9.076, 12.476], [3.75, 0.301, 18.154], [3.76, 9.053, 20.072], [3.801, 2.055, 20.062], [8.628, 0.062, 14.116], [7.022, 7.579, 16.126], [0.709, 5.681, 16.302], [8.737, 6.352, 13.551], [5.101, 5.287, 14.276], [-0.055, 9.259, 18.836], [6.176, 3.618, 14.674], [4.887, 9.03, 16.418], [0.329, 10.241, 13.473], [2.642, 9.206, 16.628], [5.676, 5.87, 16.334], [10.248, 1.786, 17.645], [1.165, -0.124, 17.948], [5.029, 1.839, 16.221], [3.286, 5.582, 15.482]]}, "notes_on_the_results": {"known_limit": "Where our DFT code holds a lanthanide's 4f shell in the core, it uses pslibrary's PAW files with an added f projector. That projector was set by agreement with VASP, so a repeat in VASP isn't wholly independent. "}, "run_times": ["melt and quench of 2 cells with the learned potential PET-MAD, 64 runs (165 atoms): 2,125 to 6,753 s each on 4 vCPUs (AMD EPYC, Intel Xeon).", "r²SCAN relaxation in our DFT code, 128 runs (165 atoms): 125 to 867 s each on 16 vCPUs (AMD EPYC, Intel Xeon).", "HSE06 single point in our DFT code, 4 runs (165 atoms): 452 to 1,089 s each on 16 vCPUs (AMD EPYC, Intel Xeon)."]}